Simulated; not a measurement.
{"fragment": "Al(CH3CH(CH2)CH3)", "formula": "AlC4H9", "abbreviations": {"CH3CH(CH2)CH3": "isobutyl, C4H9"}, "face": "θ-CuAl₂(001)", "about": "Part of a network of reactions for the thermal atomic layer deposition of CuAl2 on itself. The slab was cut from the crystal at rev-vdW-DF2's lattice (a = 6.044, c = 4.870 Å), and is 7.1 Å thick, with its lowest 55% of atoms held and Al outermost. In rev-vdW-DF2 it had the lowest surface energy of 29 endings of 9 low-index faces that aren't polar, each in its smallest cell, at chemical potentials midway between those of the film's equilibria with its two neighbouring solids. In rev-vdW-DF2's tests of this slab with Cl, CO and an adatom, a finer k-mesh than the energies' moved an energy of adsorption by up to 0.07 eV (5.8%), a wider cell (where the site was the same) by 0.02 eV (1.8%), and more held layers by 0.10 eV (8.0%), where the percentages are of those energies' mean size. The film is taken to be this form of the crystal, though it may grow in another, or be amorphous.", "method": "Plane-wave PAW DFT. rev-vdW-DF2 made the structures and vibrations, from starts that learned potentials proposed, and r²SCAN+rVV10, optB88-vdW and RPBE are single points on those structures. optB88-vdW is close kin to rev-vdW-DF2, so their agreement shows little, and RPBE has no dispersion, so it binds large fragments too weakly. A star marks what is adsorbed. Each fragment is alone in its cell on a clean face, where a film that grows is crowded and rough. Energies are electronic, with no zero-point energy unless they say so. The slab is Al64Cu24, with its lowest 48 atoms held, in a cell of 1.46 nm² by 25 Å, with a dipole correction. Its k-mesh is 3×3 for structures and 3×3 for energies, which are extrapolated from a Gaussian smearing of 0.2 eV. Each energy had a search for lower electronic states. rev-vdW-DF2's also tested for a magnet, and the other methods have spin only where it found one. Free molecules and solids were relaxed in rev-vdW-DF2 too, in cells and meshes of their own, and each method has one cutoff for them and the slab. Atoms count as bonded within 1.22 times the sum of their covalent radii plus 0.1 Å, and hollows of different stacking aren't told apart. Wavenumbers are with the slab held still, so by the reduced mass the stretch of a bond to one of its atoms is too low, by up to about half where that atom is much the lighter.", "search": "The learned potential PET-MAD relaxed 64 starts, which were made by docking it at random sites. It then tried 32 changes to the lowest. Another learned potential relaxed 96 more starts. DFT relaxed 5 of the proposed structures.", "known_errors": ["Against 9 binding energies of H, O and small molecules on Ru, Rh and Ir, derived from measurements, the mean absolute error was 0.33 eV (29% of the mean size) in rev-vdW-DF2, 0.49 (43%) in r²SCAN+rVV10, 0.33 (29%) in optB88-vdW and 0.29 (25%) in RPBE. In rev-vdW-DF2, all of them were too strong. RPBE's error is mostly that of NH₃ and two alkanes, which it binds too weakly or not at all. In rev-vdW-DF2, 7 differences between them of over 0.2 eV (0.61 on average) were 25% off, and 100% had the right sign. So rev-vdW-DF2 missed our pass mark (0.2 eV and 25%, with differences under 50% off and 85% right in sign). Trends between faces are barely tested. No measured case had a halogen, a precursor or a large ligand, or was on Mo or a compound.", "In all 26 whole reactions that were checked against tabulated enthalpies (of metal halides, carbonyls and RuO₄), all four methods put the way from the gaseous precursor to the film too far uphill, by a mean 1.6 to 1.9 eV a molecule (47% to 57% of the mean size). Their spread doesn't show this error, and how it's shared among the steps is unknown.", "A random 75 early fragments were searched again, about three times as hard and from another seed. In rev-vdW-DF2 that found a state over 0.1 eV lower (3% of a mean formation energy) in 6 of them, by at most 0.8 eV. The larger ones among them had had about 50 to 65 starts on PET-MAD, where later ones have 112."], "first_starts_that_became_something_else_on_PET-MAD": {"Al* + CH3CH(CH2)CH3*": 3}, "formation_energy_eV": {"reaction": "Al(solid) + 4 CH4(g) → Al(CH3CH(CH2)CH3)* + 3.5 H2(g)", "rev-vdW-DF2": 2.21, "r²SCAN+rVV10": 2.49, "optB88-vdW": 2.09, "RPBE": 3.17, "range": "1.08 eV, 43% of their mean size (0.40 eV without RPBE)", "signs": "agree"}, "in_rev-vdW-DF2": {"bonded": "Al to 4 Al and 1 Cu", "bonds_to_the_slab_Å": {"Al1–Cu(s)": [2.48], "Al1–Al(s)": [2.67, 2.69, 2.82, 2.85]}, "own_bonds_Å": {"Al1–C2": 2.01, "C2–C5": 1.54, "C5–C7": 1.53, "C5–C11": 1.53}, "bader_charge_e": 0.34, "bader_charges_e": {"Al1": 1.01, "C2": -0.64, "C5": 0.09, "C7": 0.01, "C11": 0.02}, "work_function_eV": {"clean": 4.06, "with_it": 3.98}, "d_band_centre_of_the_bonded_atoms_when_clean_eV": -3.8, "largest_move_of_a_slab_atom_Å": 0.16, "wavenumbers_cm-1": "17 35 53 96 99 135 148 213 237 264 343 360 476 565 642 786 897 940 944 994 999 1135 1163 1176 1278 1310 1345 1361 1389 1425 1433 1441 1450 2865 2899 2910 2917 2960 2970 2976 2996 3001", "poses_and_their_eV_above_it_on_the_structures_mesh": [["Al to 4 Al and 1 Cu", 0.0], ["Al to 4 Al", 0.05]], "structure_Å": "Al1 0.00 0.00 1.48; C2 0.53 -0.22 3.40; H3 1.50 -0.73 3.40; H4 -0.21 -0.93 3.82; C5 0.59 1.06 4.26; H6 0.85 0.74 5.29; C7 1.68 2.02 3.79; H8 1.44 2.40 2.78; H9 2.66 1.52 3.73; H10 1.77 2.89 4.46; C11 -0.77 1.76 4.34; H12 -1.56 1.08 4.70; H13 -0.73 2.63 5.01; H14 -1.07 2.13 3.34; Cu(s) 0.12 -0.03 -1.01; Al(s) -2.07 -1.02 0.12; Al(s) -0.89 2.14 0.11; Al(s) 1.01 -2.20 0.03; Al(s) 2.28 0.90 0.01"}, "run_times": ["a search for a fragment's poses with the learned potential PET-MAD (102 atoms): 322 s on 16 vCPUs (AMD EPYC).", "relaxations with a learned potential, and not DFT (102 atoms): 22 s on one shared H100.", "rev-vdW-DF2 relaxation of a slab, 6 runs (88 to 102 atoms): 45 to 489 s each on 16 vCPUs (AMD EPYC).", "rev-vdW-DF2 single point on a slab, with a search for lower electronic states, 3 runs (88 to 102 atoms): 29 to 253 s each on 16 vCPUs (AMD EPYC).", "r²SCAN+rVV10 single point on a slab, with a search for lower electronic states, 2 runs (88 to 102 atoms): 112 to 166 s each on 16 vCPUs (AMD EPYC).", "optB88-vdW single point on a slab, with a search for lower electronic states, 2 runs (88 to 102 atoms): 32 to 72 s each on 16 vCPUs (AMD EPYC).", "RPBE single point on a slab, with a search for lower electronic states, 2 runs (88 to 102 atoms): 34 to 42 s each on 16 vCPUs (AMD EPYC).", "rev-vdW-DF2 force constants of an adsorbate by finite differences in the DFT code, 3 runs (102 atoms): 462 to 746 s each on 16 vCPUs (AMD EPYC)."]}